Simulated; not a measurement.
{"formula": "SrIn3", "space_group": "P6_3/mmc", "property": "orbital make-up of the electronic states", "method": {"name": "r²SCAN, with Löwdin's projections of the states", "program": "our DFT code", "known_error": "In our tests on 61 crystals, our DFT code and VASP agreed within 0.05 eV on a centre and 1 point on a share nine times in ten, but another choice of orbitals often changes a share by 10 to 60% of itself, and typically moves a centre by 0.1 eV, or by 0.3 for an early metal's d and 0.7 for a metal's p."}, "notes": ["Our DFT code projects the states on free atoms' orbitals, made orthogonal by Löwdin's method, and our own script averages over energy, so counts and shares are approximate.", "A shell's centre is the mean energy of the middle 80% of its filled states, over all its element's atoms, and its marks are the means around their 10% and 90% points. Its count includes its share of the bonds, so a formally empty shell has one too.", "Energies are from the Fermi level, and states are counted down to −17 eV. A shell may have gaps between its marks, so its centre is a mean and needn't be a level. Weight in a distant band can pull a mark far out, and the centre too.", "Densities of states are of both spins, and are converged to about 5%, except beside narrow peaks and in dips. Those at the Fermi level are averaged over about 0.1 eV, so beside a steep edge they take in its tail.", "The rest of the states lies in shells that aren't named, such as most elements' outer s, or in no orbital, as between the atoms. Most metals' empty p shells aren't projected on, so their neighbours' counts and shares take in part of that weight.", "The empty d shell of Sr is projected on for the shares, and not for the counts.", "The d shell of Sr is wide enough to take in part of the neighbours' states, so its weight at the Fermi level can be too high.", "These states are calculated without spin–orbit coupling, which would split In 5p.", "The remaining notes are on the crystal's structure and ground state.", "A real form can lie above another if it is made at high pressure or temperature. DFT can also misrank two forms, as r²SCAN puts rutile above anatase, and hcp Co above bcc."], "structure": {"cell": {"a": 7.264, "c": 5.065}, "sites": [["Sr", "2c", "1/3", "2/3", 0.25], ["In", "6h", 0.8518, 0.7036, 0.25]], "relaxed_in": "r²SCAN", "starting_structure": "a calculated one from the Materials Project"}, "values": {"filled_shells": {"In 5s": {"electrons_per_atom": 1.3, "centre_eV": -4.85, "lower_mark_eV": -8.1, "upper_mark_eV": -1.5}, "In 5p": {"electrons_per_atom": 2.1, "centre_eV": -2.47, "lower_mark_eV": -6.7, "upper_mark_eV": -0.3}}, "states_at_the_fermi_level_per_eV_per_atom": 0.57, "mean_states_per_eV_per_atom_in_ranges_from_the_fermi_level": {"−1.5 to 0 eV": 0.54, "−0.3 to 0 eV": 0.6, "0 to 0.3 eV": 0.46, "0 to 1.5 eV": 0.37}, "shares_at_the_fermi_level_percent": {"In 5p": 64, "Sr 4d": 25, "In 5s": 8, "the rest": 3}, "states_at_the_fermi_level_per_eV_per_atom_of_its_element": {"Sr 4d": 0.58, "In 5s": 0.064, "In 5p": 0.49}}, "ground_state": {"method": "r²SCAN", "program": "our DFT code", "energy_above_hull_meV_per_atom": 57, "magnetic_order": "none"}, "notes_on_the_results": {"notes": ["Within 1.5 eV of the Fermi level the density of states, per eV and atom and averaged over about 0.1 eV, is highest (0.66) at −0.55 eV. It stays above half of that from −2.08 to +0.42 eV. Within 1.5 eV of the Fermi level it is lowest (0.25) at +0.65 eV.", "The remaining notes are on the crystal's structure and ground state.", "Another structure of this formula, one from Alexandria in space group Cmcm, lies 19 meV per atom below the crystal."]}, "run_times": {"this_property": ["Our DFT code, r²SCAN single point with density of states, 2 runs (8 atoms, 252 k-points, 1,573-point k-mesh for the density of states): 8 to 11 s each on 16 vCPUs (AMD EPYC).", "Of these, the runs added for the analysis of the shells (methods run: r²SCAN) used 2.9 vCPU-minutes.", "Of these, the runs added for the analysis of the Fermi level (methods run: r²SCAN) used 2.1 vCPU-minutes.", "A calculation may also rest on runs that weren't added for it."]}}